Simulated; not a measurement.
{"formula": "Na2Fe(SO4)F3", "space_group": "P2_1/m", "property": "magnetic ground state among collinear orders", "method": {"name": "r²SCAN+U (U = 2.5 eV on Fe)", "program": "dft", "known_error": "On oxides and halides with a U in our tests, it told rightly whether a magnet has a net moment or is an antiferromagnet in 158 of 184, missed measured ordered moments by 0.3 μB on average, and gave an order to 10 of 11 that really have none. Its competing phases and elements may have used one too. Put on one zero, their energies agreed within 0.13 meV per atom in nine of ten, but about one magnetic run in fifty ended in another state."}, "notes": ["The moments are spins alone, and a site's is that within a sphere whose radius is about 0.4 of its atom's shortest bond.", "A label such as O3 counts that element's sites, in the structure's order.", "In our tests on oxides, the gap in r²SCAN with a U missed measured ones by 0.5 eV on average, and was about as often too wide as too narrow."], "caution": "Some of these results are doubtful; see the notes after them.", "values": {"magnetic_order": "antiferromagnetic", "kind_of_order_is_decided_in_this_method": true, "net_moment_μB_per_formula_unit": 0.0, "site_moments_μB": {"Fe": [4.03, -4.03], "O3": [0.06, -0.06], "F2": [0.1, -0.1]}, "list_of_orders": [{"order": "spins opposed in all of the Fe–Fe pairs at 3.70 Å, all at 5.67 Å and all at 6.91 Å", "energy_meV_per_magnetic_atom": -37}, {"order": "spins opposed in all of the Fe–Fe pairs at 3.70 Å, all at 5.67 Å and none at 6.91 Å", "energy_meV_per_magnetic_atom": -37}, {"order": "spins opposed in all of the Fe–Fe pairs at 3.70 Å, none at 5.67 Å and all at 6.91 Å", "energy_meV_per_magnetic_atom": -37}, {"order": "the ground state's order (spins opposed in all of the Fe–Fe pairs at 3.70 Å, none at 5.67 Å and none at 6.91 Å)", "energy_meV_per_magnetic_atom": -37}, {"order": "parallel spins", "energy_meV_per_magnetic_atom": 0}]}, "structure": {"cell": {"a": 5.665, "b": 7.385, "c": 6.907, "beta": 110.18}, "sites": [["Na", "2a", 0, 0, 0], ["Na", "2e", 0.0632, 0.25, 0.5921], ["Fe", "2d", 0.5, 0, 0.5], ["S", "2e", 0.5362, 0.25, 0.1191], ["O", "2e", 0.2745, 0.25, 0.9772], ["O", "2e", 0.7225, 0.25, 0.0181], ["O", "4f", 0.4204, 0.5858, 0.7442], ["F", "2e", 0.4556, 0.25, 0.5764], ["F", "4f", 0.147, 0.5063, 0.3496]], "relaxed_in": "r²SCAN+U (U = 2.5 eV on Fe)", "starting_structure": "a calculated one from the Materials Project"}, "ground_state": {"method": "r²SCAN+U", "program": "dft", "energy_above_hull_meV_per_atom": 3}, "notes_on_the_results": {"notes": ["By their coarse meshes of k-points, the list's energies can be several meV off.", "Spins are opposed in all of the Fe–Fe pairs at 3.69 Å. The spins form alternating (010) layers, 3.7 Å apart. The pairs that F bridges at over 140° are Fe–F–Fe at 3.69 Å (141°), all opposed.", "This is the lowest state found from 13 collinear starts. The list's distances and energies, per Fe, are from rougher runs with fewer k-points, on the structure relaxed from parallel spins. With the two compared states relaxed and with the full k-points, this state lies 38 meV per Fe below parallel spins. The order that is lowest in the list has no final run to set against this one, so the pattern of the opposed spins is in doubt. The list leaves out further states, from −19.1 up."]}}